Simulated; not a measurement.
{"formula": "Cs2ZnPdF6", "space_group": "Fm-3m", "property": "relaxed structure and formation energy", "method": {"name": "r²SCAN", "program": "dft", "known_error": "On oxides and halides in our tests, it missed measured formation enthalpies by 0.07 eV per atom and volumes by 1% on average. Its competing phases and elements may have used any of our builds. Put on one zero, their energies agreed within 0.13 meV per atom in nine of ten, but about one magnetic run in fifty ended in another state."}, "notes": ["A learned potential took the relaxation's first steps, and DFT finished it. No distortion of lower symmetry was looked for, except any that an order of spins or orbitals brings, so the crystal may be unstable against one.", "The hull is built from a list of measured and predicted phases of these elements, in the same method. Most of those were relaxed by a learned potential and then loosely by DFT, which in a few left the potential's cell as it was.", "In our tests the cohesive energies of 22 transition metals missed by 0.4 eV per atom on average, and a compound carries its elements' errors in proportion.", "The formation energy is relative to bcc Cs, hcp Zn, fcc Pd (ferromagnetic in r²SCAN, unlike the real metal; the moments lower that metal by about 10 meV per Pd atom) and F₂ molecules.", "Our list of phases has no other structure of this formula, so none was compared.", "Its gap is called direct or indirect in the zone of the magnetic cell, which is twice as large as the crystal's primitive cell and folds its bands.", "r²SCAN can choose the wrong magnetic order, or give one to a crystal that really has none."], "caution": "Some of these results are doubtful; see the notes after them.", "values": {"formation_energy_eV_per_atom": -2.439, "energy_above_hull_meV_per_atom": 28, "cohesive_energy_eV_per_atom": 3.66, "band_gap_eV": 1.59, "gap_is_direct": false, "least_direct_gap_eV": 1.74, "density_g_per_cm3": 5.77, "volume_Å3_per_atom": 15.87, "magnetic_order": "antiferromagnetic", "kind_of_order_is_decided_in_this_method": true, "net_moment_μB_per_formula_unit": 0.0, "dimensions_of_bonding": 3, "is_polar": false, "nearest_neighbours_Å": {"Zn–F": 2.07, "Pd–F": 2.23, "Cs–F": 3.04}, "neighbours": {"Cs": "12 F at 3.04 Å [CsF₁₂ cuboctahedron]", "Zn": "6 F at 2.07 Å [ZnF₆ octahedron]", "Pd": "6 F at 2.23 Å [PdF₆ octahedron]", "F": "1 Zn at 2.07 Å, 1 Pd at 2.23 Å (Zn–F–Pd 180°) and 4 Cs at 3.04 Å"}, "shortest_distances_of_other_pairs_Å": {"Cs–Zn": 3.72, "Cs–Pd": 3.72}, "lowest_mixture_of_other_formulas": [{"formula": "CsPdF3", "space_group": "Pm-3m", "share_of_atoms": 0.5, "formation_energy_eV_per_atom": -2.141, "structure_is_from": "the Materials Project"}, {"formula": "CsZnF3", "space_group": "R-3m", "share_of_atoms": 0.5, "formation_energy_eV_per_atom": -2.793, "structure_is_from": "our own calculations"}], "energy_above_that_mixture_meV_per_atom": 28}, "structure": {"cell": {"a": 8.594}, "sites": [["Cs", "8c", 0.25, 0.25, 0.25], ["Zn", "4a", 0, 0, 0], ["Pd", "4b", 0.5, 0.5, 0.5], ["F", "24e", 0.2406, 0, 0]], "relaxed_in": "r²SCAN", "before_relaxation": {"source": "a calculated one from the Alexandria database", "space_group": "Fm-3m", "cell": {"a": 8.739}, "sites": [["Cs", "8c", 0.25, 0.25, 0.25], ["Zn", "4a", 0, 0, 0], ["Pd", "4b", 0.5, 0.5, 0.5], ["F", "24e", 0.241, 0, 0]]}}, "notes_on_the_results": {"notes": ["Through its 6 F, Zn shares corners with 6 Pd. Through its 6 F, Pd shares corners with 6 Zn. That count leaves out Cs.", "Without a U, the gap in r²SCAN of a compound with moments on an open d shell can be several times too narrow."]}, "run_times": {"relaxation_and_ground_state": ["The learned potential PET-MAD, first guess at the structure, which DFT may not use (10 atoms): 16 s on 4 vCPUs (Intel Xeon).", "r²SCAN single point, 8 runs: from 6 s (10 atoms, 4×4×4 k-mesh, light settings) to 17 s (20 atoms, 108 k-points, spin-polarised) on 4 vCPUs (AMD EPYC), summing to 82 s.", "r²SCAN relaxation (10 atoms, 4×4×4 k-mesh, spin-polarised, 5 steps): 13 s on 4 vCPUs (AMD EPYC).", "r²SCAN single point with band energies, 3 runs (20 atoms, 108 k-points, spin-polarised): from 7 s (bands at 9 k-points) to 33 s (bands at 38 k-points) on 16 vCPUs, summing to 54 s.", "Together these used 22 vCPU-minutes."]}}